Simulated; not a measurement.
{"formula": "Pd2ZnAl6", "space_group": "C2/m", "property": "electric field gradients and quadrupole couplings", "method": {"name": "r²SCAN", "program": "our DFT code", "known_error": "In our tests on 74 crystals, 83 quadrupole couplings of various elements lay typically 10% from the measured ones, and within 25% four times in five, though small ones can be far off."}, "notes": ["The gradients are for atoms at rest. Vzz is the tensor's principal value of largest size. A coupling is the size of eQVzz/h, for the isotope's tabulated quadrupole moment Q (Stone, IAEA, INDC(NDS)-0833, 2021). A site's number counts its element's sites in the structure's order.", "The gradient at Pd is what is left of large parts that cancel. In our repeats of gradients over 0.3 × 10²¹ V/m² that passed our other checks, our DFT code's and VASP's sizes differed by over a quarter at 3 of 36 sites of Pd and 12 of 55 of Pt."], "caution": "Some of these results are doubtful; see the notes after them.", "values": {"sites": {"Pd": {"Vzz_1e21_V_per_m2": 0.97, "asymmetry": 0.34, "isotope": "105Pd", "quadrupole_coupling_size_MHz": 15.5, "highest_NQR_line_MHz": 4.54}, "Zn": {"Vzz_1e21_V_per_m2": 1.67, "asymmetry": 0.77, "isotope": "67Zn", "quadrupole_coupling_size_MHz": 4.93, "highest_NQR_line_MHz": 1.36}, "Al1": {"Vzz_1e21_V_per_m2": 0.39, "asymmetry": 0.28, "Vzz_axis": "towards a neighbouring Al", "isotope": "27Al", "quadrupole_coupling_size_MHz": 1.38, "highest_NQR_line_MHz": 0.408}, "Al2": {"Vzz_1e21_V_per_m2": 0.61, "asymmetry": 0.62, "Vzz_axis": "at 79° to its shortest bond (to Al)", "isotope": "27Al", "quadrupole_coupling_size_MHz": 2.15, "highest_NQR_line_MHz": 0.605}}}, "structure": {"cell": {"a": 4.763, "b": 8.252, "c": 6.887, "beta": 92.88}, "sites": [["Pd", "4i", 0.3298, 0, 0.6715], ["Zn", "2a", 0, 0, 0], ["Al", "4g", 0, 0.3341, 0], ["Al", "8j", 0.1756, 0.1633, 0.3354]], "relaxed_in": "r²SCAN", "starting_structure": "a calculated one from the Alexandria database"}, "ground_state": {"method": "r²SCAN", "program": "our DFT code", "energy_above_hull_meV_per_atom": 100, "magnetic_order": "none"}, "notes_on_the_results": {"notes": ["By Löwdin's projections, Al1's p orbital along the axis of Vzz holds 0.74 electrons, and the two across it 0.81 each on average; Al2's p orbital along the axis of Vzz holds 0.72 electrons, and the two across it 0.78 each on average. These counts move charge from anions to cations, so they compare only between sites with like neighbours, and to about 0.03 electron. In our tests an imbalance of under 0.2 electron followed the gradient poorly.", "At Pd and Zn, a coarser mesh of k-points may change the gradient by up to a quarter, or by 0.04 × 10²¹ V/m² where it is small.", "The remaining notes are on the crystal's structure and ground state.", "The crystal's relaxation began in space group P-1 with 9 atoms in the primitive cell, and ended within 0.03 Å of the higher symmetry of space group C2/m."]}, "run_times": {"this_property": ["Our DFT code, r²SCAN single point with electric field gradients, 2 runs (9 atoms): 21 s (1,568 k-points) and 34 s (3,060 k-points) on 16 vCPUs (AMD EPYC).", "Our DFT code, r²SCAN single point (9 atoms, 726 k-points): 12 s on 16 vCPUs (AMD EPYC).", "Together these used 18 vCPU-minutes."]}}